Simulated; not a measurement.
{"formula": "Ca3Al2N4", "space_group": "P2_12_12_1", "property": "spin–orbit splittings at the band edges", "method": {"name": "r²SCAN with spin–orbit coupling", "program": "dft", "known_error": "In our tests on 11 semiconductors with no atom heavier than tellurium, r²SCAN's split-off energies were typically 5% under the measured ones (in Carrier and Wei, arXiv:cond-mat/0403409), while its gaps are usually too narrow, and its spin splittings have had only one test against measurement (Sakano et al., arXiv:1205.3005)."}, "notes": ["The bands, and so the gap, were made self-consistent with spin–orbit coupling, with no atom moved.", "Coordinates of k are in the reciprocal axes of the conventional cell.", "The remaining notes are on the crystal's structure and ground state.", "The gap in r²SCAN is typically 20 to 30% too narrow, by our tests."], "structure": {"cell": {"a": 5.809, "b": 10.668, "c": 15.826}, "sites": [["Ca", "4a", 0.0022, 0.0105, 0.4265], ["Ca", "4a", 0.0327, 0.5093, 0.6799], ["Ca", "4a", 0.0368, 0.9719, 0.2038], ["Ca", "4a", 0.2077, 0.7586, 0.5617], ["Ca", "4a", 0.222, 0.7326, 0.9412], ["Ca", "4a", 0.2394, 0.7361, 0.3332], ["Al", "4a", 0.0074, 0.0183, 0.6309], ["Al", "4a", 0.0137, 0.9911, 0.0069], ["Al", "4a", 0.2368, 0.2436, 0.6283], ["Al", "4a", 0.2447, 0.7503, 0.7486], ["N", "4a", 0.0194, 0.1664, 0.7035], ["N", "4a", 0.0226, 0.2081, 0.328], ["N", "4a", 0.1186, 0.3651, 0.1724], ["N", "4a", 0.1197, 0.3727, 0.5656], ["N", "4a", 0.1289, 0.8872, 0.6907], ["N", "4a", 0.1293, 0.1265, 0.9421], ["N", "4a", 0.2183, 0.526, 0.4113], ["N", "4a", 0.2254, 0.0956, 0.5553]], "relaxed_in": "r²SCAN", "starting_structure": "a measured one from the Crystallography Open Database"}, "values": {"r²SCAN_gap_without_the_coupling_eV": 2.75, "r²SCAN_gap_with_the_coupling_eV": 2.75, "valence_top_at": "near k = (0.29, 0.25, 0)", "conduction_bottom_at": "Γ", "valence_spin_splitting_meV": 1, "conduction_spin_splitting_meV": 0, "conduction_spin_splitting_coefficient_α_eV_Å": "under 0.05"}, "ground_state": {"method": "r²SCAN", "program": "dft", "energy_above_hull_meV_per_atom": 0, "magnetic_order": "none"}, "notes_on_the_results": {"notes": ["Without the coupling, neither edge is a threefold level that lies clear of the other bands, so no split-off energy is given.", "Spins at the valence edge: the band's two branches lie within 1 meV of each other. The edge is a valley away from the k-points at which time reversal makes them meet, so it has no linear coefficient.", "Spins at the conduction edge: the band's two branches lie within 1 meV of each other. Near Γ they have no splitting that is linear in k, or one with a coefficient under 0.05 eV Å."]}, "run_times": {"this_property": ["r²SCAN+SOC single point with band energies (72 atoms, 12 k-points, with a search for the band edges over many further k-points): 11 min on 16 vCPUs (AMD EPYC)."]}}